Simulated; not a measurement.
{"material": "P4/mmm FeNi(001) on Pm-3m ScPt₃(100)", "family": "joints between two conductors", "design": {"substrate": "ScPt3", "film": "FeNi", "fit": 1}, "method": "One abrupt interface between two stoichiometric slabs in vacuum, at 0 K, with the film strained to the substrate. Indices are on the axes of each space group's standard setting. Each crystal was relaxed beforehand in r²SCAN+rVV10 in VASP. The learned potential PET-MAD ranked its faces and endings, and with D3 chose the arrangement, and but for magnetic metals and some other magnets set the film's thinning and inner displacements and each slab's far face, which DFT holds as they are. r²SCAN+rVV10 in our DFT code (PAW, 480 eV, dipole correction) relaxed up to 6 Å on each side of the interface, and the same atoms of each slab alone, for up to three pairs of endings. The values are those of the pair with the highest work of separation less the cost of its two cuts, which is the potential's less what the bare slabs gain in DFT.", "check_against_measurements": {"summary": "The works were compared with published values for 30 pairs. The 6 pairs of solid elements, whose values rest on estimated surface energies, were 0.27 J/m² off (root mean square), but the 24 of a metal on a carbide, nitride or boride, mostly measured as liquid drops and then raised by 28% (the median by which the solid metals' calculated surface energies exceed their liquids' measured surface tensions), were 1.3 J/m² too high on average, and their differences hardly beat predicting none (1.15 against 1.26 J/m²). The work functions of 41 faces, nearly all of elements, were 0.31 eV off, and 0.11 eV too low on average. Works between other compounds, and the distance, are unchecked. About a fifth of the library was added after this comparison: most of its magnets, ordered alloys and semimetals, every crystal of over 24 atoms, and those with Pr, Nd or a noble gas.", "properties": {"work of separation": {"bar": "missed, with an error in a change of 1.18 J/m², against a bar of 0.45 and 1.44 for predicting no change", "least_change_taken_as_resolved": "1.45 J/m²"}, "contact potential": {"bar": "missed, with an error in a change of 0.41 eV, against a bar of 0.30 and 0.82 for predicting no change", "least_change_taken_as_resolved": "0.45 eV"}}}, "warnings": ["r²SCAN often makes a magnetic metal's moments too large, as it may FeNi's.", "Nothing tests how far the two crystals would react in time, or whether this interface could be grown. Other faces, endings or oxygen contents can give very different values."], "substrate": {"formula": "ScPt3", "space_group": "Pm-3m", "lattice_lengths_A": [3.973, 3.973, 3.973], "face": "(100)", "cells_in_the_ending": 1, "outer_planes_before_relaxing": "Pt₂, ScPt at 2.0 Å", "on_the_relaxed_bare_face": "each element's outermost atom lies at a depth of 0.0 Å for Pt and 1.9 Å for Sc", "bare_work_function_eV": 5.28}, "film": {"formula": "FeNi", "space_group": "P4/mmm", "lattice_lengths_A": [2.498, 2.498, 3.536], "face": "(001)", "cells_in_the_ending": 1, "outer_planes_before_relaxing": "Fe, Ni at 1.8 Å", "on_the_relaxed_bare_face": "each element's outermost atom lies at a depth of 0.0 Å for Fe and 1.7 Å for Ni", "note": "The lattice lengths are the unstrained crystal's, and the bare levels the strained film's.", "bare_work_function_eV": 4.81}, "fit": "5 cells of FeNi(001) on 2 of ScPt₃(100), with [2-10] along [011], in 31.6 Å² and 64 atoms; the film is strained by +0.6% and +0.6% in the plane and −0.7% along its normal", "values": {"work_of_separation_J_per_m2": 4.5, "shortest_distance_across_A": 2.51, "contact_potential_eV": -0.48}, "standard_errors": {}, "definitions": {"work_of_separation_J_per_m2": "The energy to part the interface into two relaxed slabs, with the film still strained.", "shortest_distance_across_A": "The shortest distance between an atom of the substrate and one of the film.", "contact_potential_eV": "The film's work function less the substrate's, on the bare faces that join."}, "search": ["the learned potential PET-MAD, with D3's dispersion, relaxed 32 placings of 4 pairs of endings, and has a work of separation of 5.72 J/m² for this one", "ScPt₃ ends, before relaxing and in one cell of its face, in Pt₂, ScPt at 2.0 Å", "FeNi ends, before relaxing and in one cell of its face, in Fe, Ni at 1.8 Å", "the potential has no spin, and was given Cr in place of Fe", "in the search, magnetic FeNi kept its bulk's structure throughout"], "other_endings": ["in the same DFT with ScPt₃ ending in ScPt, Pt₂ at 2.0 Å, which ranks 0.46 J/m² behind: contact potential +0.14 eV and work of separation 4.02 J/m², with a bare work function of 4.66 eV for ScPt₃ and Fe–Pt nearest across (its joined cell's furthest atom, of Pt, moved 0.33 Å)"], "bonding": "shortest distance across 2.51 Å (Fe–Pt, the film's atom first); contacts within 1.17 times their covalent radii and 0.7 Å of both atoms' shortest: Fe–Pt 50.7 per nm² at 2.51–3.05 Å", "magnetism": ["bulk FeNi is ferromagnetic, with 2.9 µB on Fe and 0.7 µB on Ni and 3.5 µB for each formula unit, which came lowest from 10 collinear starts in VASP's r²SCAN before it was relaxed, by 135 meV for each magnetic atom; longer and non-collinear orders weren't tried, and the real crystal's may differ", "in our DFT code's spheres, which differ from VASP's, its magnetic atoms nearest the interface have 3.0 to 3.1 µB on Fe, against 3.1 µB on Fe at the bare face; inside the slab they have 2.9 µB on Fe and 0.8 µB on Ni", "with spins started as in the bulk, the joined cell has 73.0 µB, and its parts 71.8"], "moments_of_the_structures_atoms_bohr_magnetons": [0.01, 0.0, 0.01, 0.01, -0.0, 0.03, 0.03, 0.03, -0.03, 0.06, 0.27, 0.24, 0.01, 0.0, 0.01, 0.01, -0.0, 0.02, 0.03, 0.03, -0.02, 0.06, 0.27, 0.28, 0.81, 2.97, 0.76, 2.94, 0.76, 2.94, 0.8, 3.02, 0.81, 2.97, 0.76, 2.94, 0.77, 2.94, 0.8, 3.03, 0.81, 2.97, 0.76, 2.94, 0.78, 2.94, 0.79, 3.09, 0.81, 2.97, 0.76, 2.94, 0.78, 2.94, 0.79, 3.04, 0.81, 2.97, 0.76, 2.94, 0.78, 2.94, 0.79, 3.01], "structure": {"cell_A": [[3.973, 3.973, 0.0], [-3.973, 3.973, 0.0], [0.0, 0.0, 38.4]], "symbols": "Sc Pt Pt Pt Sc Pt Pt Pt Sc Pt Pt Pt Sc Pt Pt Pt Sc Pt Pt Pt Sc Pt Pt Pt Ni Fe Ni Fe Ni Fe Ni Fe Ni Fe Ni Fe Ni Fe Ni Fe Ni Fe Ni Fe Ni Fe Ni Fe Ni Fe Ni Fe Ni Fe Ni Fe Ni Fe Ni Fe Ni Fe Ni Fe", "substrate_atoms": 24, "positions_from_the_learned_potential_A": [[0.0, 7.95, 6.99], [1.98, 1.99, 7.06], [0.0, 1.99, 9.01], [-1.99, 3.97, 9.01], [3.97, 3.97, 11.0], [1.99, 1.99, 11.0], [0.01, 1.98, 12.98], [-1.99, 3.97, 12.96], [3.93, 4.0, 15.19], [-1.99, 5.93, 14.87], [0.7, 2.31, 17.21], [-1.79, 3.42, 17.16], [0.0, 3.97, 6.99], [1.98, 5.96, 7.06], [0.0, 5.96, 9.01], [1.99, 3.97, 9.01], [-0.0, 3.97, 11.0], [-1.99, 1.99, 11.0], [-0.01, 5.97, 12.97], [2.0, 3.98, 12.99], [0.03, 3.99, 14.96], [-2.0, 2.02, 14.87], [-0.66, 5.87, 17.2], [1.8, 4.78, 17.23], [0.03, 0.11, 31.41], [0.83, 6.47, 29.66], [0.03, 0.11, 27.9], [0.83, 6.47, 26.15], [0.03, 0.11, 24.39], [0.83, 6.47, 22.63], [0.03, 0.11, 20.88], [0.83, 6.47, 19.12], [-1.56, 3.29, 31.41], [-0.76, 1.7, 29.66], [-1.56, 3.29, 27.9], [-0.76, 1.7, 26.15], [-1.56, 3.29, 24.39], [-0.76, 1.7, 22.63], [-1.56, 3.29, 20.88], [-0.76, 1.7, 19.12], [-0.76, 5.67, 31.41], [0.03, 4.08, 29.66], [-0.76, 5.67, 27.9], [0.03, 4.08, 26.15], [-0.76, 5.67, 24.39], [0.03, 4.08, 22.63], [-0.76, 5.67, 20.88], [0.03, 4.08, 19.12], [1.62, 4.88, 31.41], [2.42, 3.29, 29.66], [1.62, 4.88, 27.9], [2.42, 3.29, 26.15], [1.62, 4.88, 24.39], [2.42, 3.29, 22.63], [1.62, 4.88, 20.88], [2.42, 3.29, 19.12], [0.83, 2.49, 31.41], [-2.35, 4.88, 29.66], [0.83, 2.49, 27.9], [-2.35, 4.88, 26.15], [0.83, 2.49, 24.39], [-2.35, 4.88, 22.63], [0.83, 2.49, 20.88], [-2.35, 4.88, 19.12]], "relaxed_positions_A": [[0.0, 7.95, 6.99], [1.98, 1.99, 7.06], [0.0, 1.99, 9.01], [-1.99, 3.97, 9.01], [3.97, 3.97, 11.0], [1.99, 1.99, 11.0], [-0.01, 1.98, 12.99], [-1.99, 3.98, 12.98], [3.94, 4.0, 15.1], [-1.98, 5.92, 14.91], [0.6, 2.16, 17.19], [-1.95, 3.56, 17.1], [0.0, 3.97, 6.99], [1.98, 5.96, 7.06], [0.0, 5.96, 9.01], [1.99, 3.97, 9.01], [-0.0, 3.97, 11.0], [-1.99, 1.99, 11.0], [0.0, 5.96, 12.99], [1.99, 3.96, 13.01], [0.03, 3.98, 15.03], [-1.99, 2.01, 14.9], [-0.54, 6.02, 17.17], [1.94, 4.69, 17.22], [0.04, 0.11, 31.47], [0.84, 6.47, 29.72], [0.04, 0.11, 27.96], [0.84, 6.47, 26.2], [0.04, 0.11, 24.45], [0.84, 6.47, 22.69], [0.05, 0.11, 20.9], [0.89, 6.46, 19.2], [-1.55, 3.29, 31.47], [-0.75, 1.7, 29.72], [-1.55, 3.29, 27.96], [-0.75, 1.7, 26.2], [-1.55, 3.29, 24.45], [-0.76, 1.69, 22.68], [-1.53, 3.31, 20.93], [-0.79, 1.7, 19.23], [-0.75, 5.67, 31.47], [0.04, 4.08, 29.72], [-0.75, 5.67, 27.96], [0.04, 4.08, 26.2], [-0.75, 5.67, 24.45], [0.04, 4.08, 22.71], [-0.73, 5.66, 20.93], [0.03, 4.08, 19.04], [1.63, 4.88, 31.47], [2.43, 3.29, 29.72], [1.63, 4.88, 27.96], [2.43, 3.29, 26.2], [1.63, 4.88, 24.45], [2.44, 3.28, 22.68], [1.62, 4.86, 20.93], [2.42, 3.24, 19.22], [0.84, 2.49, 31.47], [-2.34, 4.88, 29.72], [0.84, 2.49, 27.96], [-2.34, 4.88, 26.2], [0.84, 2.49, 24.45], [-2.35, 4.88, 22.68], [0.82, 2.51, 20.93], [-2.33, 4.92, 19.21]], "largest_force_eV_per_A": 0.03}, "run_times": ["structure search with the learned potential PET-MAD and D3 (64 atoms): 112 s on 16 vCPUs (AMD EPYC).", "r²SCAN+rVV10 relaxation of a slab in our DFT code, 5 runs (24 to 64 atoms): 35 to 1,777 s each on 16 vCPUs (AMD EPYC, Intel Xeon).", "r²SCAN+rVV10 single point of a slab in our DFT code, 5 runs (24 to 64 atoms): 24 to 573 s each on 16 vCPUs (AMD EPYC, Intel Xeon)."]}